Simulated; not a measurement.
{"material": "amorphous Ti₅₁Nb₃₂Ta₁₇ oxide", "family": "optical oxide films and glasses", "design": {"base": "Ti", "second": "Ta", "second_percent": 17, "third": "Nb", "third_percent": 32, "fourth": null, "fourth_percent": 0}, "nominal_atomic_percent": {"Nb": 9.86, "O": 69.18, "Ta": 5.24, "Ti": 15.72}, "method": "One cell of this glass, which learned potentials quenched from the melt and DFT then relaxed. One cell's values scatter about the glass's. Springs kept the hot anions from pairing. So fast a quench leaves more disorder than a real glass has, and the composition may really crystallise or unmix. VASP then calculated the cells in r²SCAN+rVV10 at one k-point, without spin. A cell counts as relaxed if no force is over 0.15 eV/Å. A learned potential proposes how the ions follow a strain or a field, and directions in which it slides are pinned. That can leave one cell's modulus a fifth too high. The moduli are Voigt's averages, an upper bound. Neighbours are counted within 1.32 times the cation's usual distance to its three nearest anions, and their means are over the cations. The mean bond length averages each kind of bond's median. The formation energy is from the elements' crystals and molecules, whose runs had their own cutoff and k-meshes, with no correction. The electrons' responses are plain r²SCAN's. The spectrum is of independent electrons on a finer mesh, with the empty bands raised by HSE06's shift. Tauc's line is fitted where α is 30,000 to 200,000 per cm, and no gap is given where it ends well below the cells' lowest transitions. The index is at 633 nm, from ε∞ in a finite field, with that spectrum's dispersion.", "check_against_measurements": {"summary": "Against measurements on dense films and bulk glasses of oxides and oxynitrides, this method's mean error, and its root-mean-square error in a change, were: density 1% low and 5% (45 cases); Young's modulus 18% low and 21% (29 cases); index 1% high and 3% (34 cases); dielectric constant κ 3% low and 37% (76 cases); Tauc gap 13% low and 23% (31 cases, and 1 with no value). Over amorphous materials of all sorts, they were 1% high and 2% for 50 bond lengths, and 1% high and 13% for 53 coordination numbers. No formation energy or thermal conductivity was compared.", "properties": {"density": {"bar": "met", "least_change_taken_as_resolved": "12%"}, "Young's modulus": {"bar": "missed, with an error in a change of 21% (23% among films), against a bar of 11% and 64% for predicting no change", "least_change_taken_as_resolved": "26%"}, "refractive index": {"bar": "missed, with an error in a change of 4.1% among films, against a bar of 3.5% and 19% for predicting no change", "least_change_taken_as_resolved": "7%"}, "dielectric constant κ": {"bar": "missed, with an error in a change of 37% (45% among films), against a bar of 15% and 90% for predicting no change", "least_change_taken_as_resolved": "57%"}, "Tauc gap": {"bar": "missed, with an error in a change of 23%, against a bar of 9% and 39% for predicting no change", "least_change_taken_as_resolved": "26%"}, "mean bond length": {"bar": "missed, with an error in a change of 2.7% among films, against a bar of 2% and 22% for predicting no change", "least_change_taken_as_resolved": "4%"}, "mean coordination number": {"bar": "missed, with an error in a change of 13% (15% among films), against a bar of 10% and 69% for predicting no change", "least_change_taken_as_resolved": "17%"}}}, "atoms_in_the_cell": {"Nb": 10, "O": 67, "Ta": 4, "Ti": 16}, "density_g_per_cm3": 4.723, "youngs_modulus_gpa": 100.951, "mean_coordination": 5.567, "mean_bond_length_angstrom": 1.946, "formation_energy_ev_per_atom": -3.099, "static_dielectric_constant": 25.807, "refractive_index": 2.296, "tauc_gap_ev": 4.174, "bulk_modulus_gpa": 78.917, "shear_modulus_gpa": 39.226, "electronic_dielectric_constant": 4.98, "hse06_gap_between_levels_at_gamma_ev": 4.234, "failures": [], "structure_from_the_learned_potential": {"cubic_cell_side_angstrom": 10.703, "positions_angstrom": {"Nb": [[5.35, 1.434, 2.118], [2.32, 0.59, 2.903], [7.936, 7.481, 4.868], [7.846, 4.277, 6.193], [1.236, 4.778, 0.63], [5.71, 10.075, 6.645], [7.477, 4.076, 0.272], [5.741, 6.279, 2.085], [0.841, 9.703, 0.16], [7.507, 7.255, 8.974]], "O": [[0.958, 2.654, 0.779], [9.022, 3.408, 1.567], [4.423, 8.642, 9.836], [8.182, 5.43, 9.744], [6.3, 6.519, 4.063], [1.009, 7.531, 3.038], [7.483, 5.321, 1.91], [8.928, 0.712, 1.55], [5.901, 4.632, 5.691], [6.385, 2.722, 1.34], [1.488, 8.616, 9.373], [1.922, 10.18, 4.317], [5.906, 8.153, 2.131], [6.245, 3.519, 9.482], [10.553, 0.467, 10.092], [4.078, 10.447, 2.757], [5.509, 0.162, 0.607], [3.003, 4.108, 10.445], [2.097, 0.675, 6.707], [8.235, 3.824, 4.482], [5.458, 2.155, 3.962], [10.664, 4.415, 9.938], [9.371, 7.328, 8.505], [1.994, 4.852, 2.414], [3.716, 3.844, 5.119], [4.421, 3.681, 7.86], [3.513, 6.38, 9.042], [7.34, 8.048, 10.474], [1.538, 2.375, 8.869], [8.527, 2.579, 10.021], [2.62, 0.216, 10.33], [4.942, 1.323, 6.653], [6.587, 10.695, 3.025], [4.375, 6.882, 6.363], [6.509, 8.922, 5.037], [9.359, 4.309, 7.312], [9.145, 6.375, 3.822], [3.879, 7.828, 3.797], [10.692, 4.091, 3.83], [1.568, 6.442, 0.078], [6.9, 2.794, 6.894], [10.233, 9.675, 7.688], [5.877, 6.133, 8.58], [2.497, 5.859, 4.642], [0.734, 6.224, 7.872], [7.523, 0.101, 6.694], [4.242, 1.816, 9.567], [10.092, 1.516, 6.779], [4.04, 9.381, 7.475], [4.485, 5.276, 3.067], [10.252, 5.687, 1.651], [2.036, 2.208, 3.798], [1.291, 3.573, 6.154], [1.645, 8.448, 6.5], [8.646, 8.604, 3.02], [0.892, 0.212, 1.808], [3.56, 1.881, 1.642], [9.099, 8.628, 5.713], [3.842, 6.769, 1.297], [7.82, 6.257, 6.31], [2.343, 8.868, 1.112], [5.673, 5.21, 0.345], [5.9, 0.252, 8.621], [6.397, 8.443, 7.736], [10.271, 8.553, 0.845], [4.438, 10.084, 5.19], [9.294, 0.257, 4.412]], "Ta": [[1.8, 4.025, 4.399], [9.839, 1.897, 0.427], [4.569, 4.762, 9.379], [9.294, 10.552, 6.308]], "Ti": [[5.636, 2.124, 8.332], [0.513, 8.087, 7.871], [10.089, 7.396, 2.345], [5.188, 9.145, 3.541], [4.549, 10.542, 9.907], [4.604, 5.724, 4.934], [2.66, 6.719, 2.958], [10.005, 5.441, 8.597], [5.165, 2.852, 5.563], [2.525, 2.065, 10.335], [9.198, 4.614, 2.995], [2.68, 9.84, 6.006], [8.381, 10.411, 2.958], [3.042, 7.684, 10.639], [4.621, 7.547, 7.982], [1.063, 2.081, 7.156]]}}, "structure_relaxed_by_dft": {"cubic_cell_side_angstrom": 10.707, "positions_angstrom": {"Nb": [[5.355, 1.443, 2.149], [2.324, 0.602, 2.896], [7.942, 7.472, 4.885], [7.839, 4.269, 6.19], [1.134, 4.783, 0.679], [5.744, 10.072, 6.655], [7.464, 4.071, 0.265], [5.748, 6.291, 2.075], [0.865, 9.72, 0.152], [7.506, 7.233, 8.96]], "O": [[0.966, 2.667, 0.786], [9.053, 3.424, 1.545], [4.412, 8.622, 9.838], [8.165, 5.388, 9.726], [6.316, 6.561, 4.065], [0.984, 7.554, 3.053], [7.494, 5.33, 1.903], [8.912, 0.71, 1.533], [5.915, 4.632, 5.648], [6.407, 2.72, 1.378], [1.482, 8.606, 9.368], [1.941, 10.222, 4.337], [5.91, 8.17, 2.129], [6.195, 3.478, 9.528], [10.57, 0.471, 10.085], [4.075, 10.441, 2.765], [5.501, 0.167, 0.614], [3.018, 4.07, 10.44], [2.127, 0.719, 6.716], [8.218, 3.79, 4.469], [5.383, 2.163, 3.988], [10.635, 4.376, 9.931], [9.394, 7.307, 8.533], [2.019, 4.872, 2.418], [3.696, 3.881, 5.156], [4.431, 3.68, 7.849], [3.496, 6.382, 9.022], [7.325, 7.972, 10.49], [1.52, 2.372, 8.877], [8.486, 2.55, 10.023], [2.62, 0.201, 10.372], [4.988, 1.305, 6.657], [6.581, 0.008, 3.052], [4.41, 6.908, 6.354], [6.533, 8.942, 5.058], [9.365, 4.317, 7.29], [9.142, 6.371, 3.819], [3.9, 7.815, 3.786], [10.699, 4.112, 3.8], [1.576, 6.39, 0.042], [6.907, 2.822, 6.946], [10.241, 9.675, 7.691], [5.867, 6.13, 8.597], [2.513, 5.891, 4.625], [0.743, 6.213, 7.84], [7.547, 0.119, 6.678], [4.211, 1.761, 9.514], [10.096, 1.531, 6.789], [4.051, 9.41, 7.496], [4.529, 5.259, 3.07], [10.256, 5.704, 1.638], [2.057, 2.233, 3.788], [1.265, 3.606, 6.145], [1.664, 8.47, 6.503], [8.641, 8.615, 3.017], [0.884, 0.205, 1.811], [3.567, 1.877, 1.634], [9.128, 8.639, 5.691], [3.845, 6.757, 1.298], [7.809, 6.265, 6.339], [2.33, 8.815, 1.122], [5.674, 5.199, 0.35], [5.939, 0.238, 8.643], [6.403, 8.447, 7.739], [10.291, 8.558, 0.846], [4.449, 10.076, 5.197], [9.322, 0.264, 4.393]], "Ta": [[1.814, 4.046, 4.385], [9.83, 1.901, 0.414], [4.547, 4.746, 9.388], [9.321, 10.563, 6.294]], "Ti": [[5.649, 2.084, 8.351], [0.517, 8.083, 7.853], [10.081, 7.431, 2.34], [5.213, 9.168, 3.551], [4.549, 10.533, 9.923], [4.599, 5.756, 4.919], [2.653, 6.762, 2.941], [10.026, 5.434, 8.582], [5.137, 2.879, 5.599], [2.519, 2.086, 10.348], [9.168, 4.602, 3.019], [2.698, 9.874, 6.027], [8.384, 10.423, 2.956], [3.037, 7.652, 10.628], [4.611, 7.553, 7.996], [1.061, 2.115, 7.154]]}}, "run_times": ["melt and quench on the learned potential PET-MAD-S 1.6 (with VASP's single points, to correct its pressure), 5 runs (97 to 104 atoms): 7,329 to 8,169 s each on 4 vCPUs (AMD EPYC).", "r²SCAN+rVV10 relaxation in VASP, 6 runs (97 to 104 atoms): 628 to 4,035 s each on 16 vCPUs (AMD EPYC, Intel Xeon).", "r²SCAN response to a field in VASP, 4 runs (97 to 104 atoms): 1,615 to 4,540 s each on 16 vCPUs (AMD EPYC, Intel Xeon).", "r²SCAN+rVV10 force constants in VASP, 4 runs (97 to 104 atoms): 649 to 1,058 s each on 16 vCPUs (AMD EPYC, Intel Xeon).", "r²SCAN+rVV10 elastic constants in VASP, 6 runs (97 to 104 atoms): 1,114 to 1,843 s each on 16 vCPUs (AMD EPYC, Intel Xeon).", "HSE06 levels in VASP, 4 runs (97 to 104 atoms): 209 to 495 s each on 16 vCPUs (AMD EPYC).", "r²SCAN optical spectrum in VASP, 4 runs (97 to 104 atoms): 534 to 1,322 s each on 16 vCPUs (AMD EPYC, Intel Xeon).", "melt and quench on the learned potential PET-MAD-S 1.6 (97 atoms): 7,587 s on 4 vCPUs (AMD EPYC).", "r²SCAN response to a field in VASP (again, by damped steps, as the Born charges had missed their sum rule) (97 atoms): 2,931 s on 16 vCPUs (Intel Xeon)."]}